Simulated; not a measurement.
{"formula": "La2Ni3Cu", "space_group": "Fmmm", "property": "Bader charges", "method": {"name": "r²SCAN, with Bader's analysis of the density", "program": "our DFT code", "known_error": "In our tests on over 100 crystals, our DFT code's and VASP's mean charges of an element differed by 0.01 e in the median, and by about 0.3 e at most, in perchlorates, where our DFT code's match a calculation with all the electrons."}, "notes": ["A Bader charge is not an oxidation state: in a salt it's usually smaller, and in an alloy it also counts how the atoms share the space.", "Our own script averages the atoms' charges, and gives any maximum of the density on a bond between two like atoms of a non-metal or metalloid to those atoms.", "Electrons between the atoms, as in an electride, count as an atom's unless the density has a maximum there."], "caution": "The crystal's structure or ground state is in some doubt; see the notes after the results.", "values": {"mean_charges_e": {"La": 1.43, "Ni": -0.75, "Cu": -0.62}, "mean_basin_volumes_Å3": {"La": 21.9, "Ni": 18.3, "Cu": 18.0}}, "structure": {"cell": {"a": 7.972, "b": 8.245, "c": 14.22}, "sites": [["La", "8f", 0.25, 0.25, 0.25], ["La", "8g", 0.25, 0, 0], ["Ni", "8i", 0, 0, 0.1639], ["Ni", "16m", 0, 0.2459, 0.0822], ["Cu", "8i", 0, 0, 0.3333]], "relaxed_in": "r²SCAN", "starting_structure": "a calculated one from the Alexandria database"}, "ground_state": {"method": "r²SCAN", "program": "our DFT code", "energy_above_hull_meV_per_atom": 21, "magnetic_order": "antiferromagnetic", "kind_of_order_is_decided_in_this_method": false}, "notes_on_the_results": {"notes": ["The remaining notes are on the crystal's structure and ground state.", "The magnetic order is undecided, since the lowest states are too close to rank with confidence. DFT often gives a metal weak moments that the real one lacks, so this one's may not be real."]}, "run_times": {"this_property": ["Our DFT code, r²SCAN single point with Bader charges (24 atoms, 192 k-points, spin-polarised): 1.8 min on 16 vCPUs (AMD EPYC)."]}}